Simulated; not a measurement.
{"formula": "Sc4Ni3Cu2", "space_group": "C2/m", "property": "Bader charges", "method": {"name": "r²SCAN, with Bader's analysis of the density", "program": "our DFT code", "known_error": "In our tests on over 100 crystals, our DFT code's and VASP's mean charges of an element differed by 0.01 e in the median, and by about 0.3 e at most, in perchlorates, where our DFT code's match a calculation with all the electrons."}, "notes": ["Sites are numbered by element in the order of the structure's list, and are given only where an element's atoms differ by 0.05 e or more.", "A Bader charge is not an oxidation state: in a salt it's usually smaller, and in an alloy it also counts how the atoms share the space.", "Our own script averages the atoms' charges, and gives any maximum of the density on a bond between two like atoms of a non-metal or metalloid to those atoms.", "Electrons between the atoms, as in an electride, count as an atom's unless the density has a maximum there."], "values": {"mean_charges_e": {"Sc": 1.47, "Ni": -1.3, "Cu": -0.98}, "charges_of_unlike_sites_e": {"Ni1": -1.88, "Ni2": -1.01}, "mean_basin_volumes_Å3": {"Sc": 11.3, "Ni": 19.5, "Cu": 18.8}}, "structure": {"cell": {"a": 8.636, "b": 4.318, "c": 7.705, "beta": 100.01}, "sites": [["Sc", "4i", 0.0743, 0, 0.3407], ["Sc", "4i", 0.3563, 0, 0.1053], ["Ni", "2a", 0, 0, 0], ["Ni", "4i", 0.365, 0, 0.4447], ["Cu", "4i", 0.249, 0, 0.7254]], "relaxed_in": "r²SCAN", "starting_structure": "a calculated one from the Alexandria database"}, "ground_state": {"method": "r²SCAN", "program": "our DFT code", "energy_above_hull_meV_per_atom": 95, "magnetic_order": "none"}, "run_times": {"this_property": ["Our DFT code, r²SCAN single point with Bader charges (9 atoms, 675 k-points): 39 s on 16 vCPUs (Intel Xeon)."]}}